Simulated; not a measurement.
{"film": "TaN", "face": "ε-TaN(10-11)", "precursor": "TaF5", "co_reactants": ["NH3"], "about": "A calculated cycle of thermal atomic layer deposition (ALD), in growth on one face of the film itself, so it says nothing of nucleation on another material. Its values are calculated, and use a measurement only where they say so. The precursor and the process may never have been tried, and volatility wasn't calculated. * marks an adsorbed species, (g) a gas and (s) a solid. Formulas show which atoms are joined, and no multiple bonds.", "caveat": "In rev-vdW-DF2's tests of this slab with Cl, CO and an adatom, a finer k-mesh than the energies' moved an energy of adsorption by up to 0.02 eV (0.7%), a wider cell (where the site was the same) by 0.006 eV (0.3%), and more held layers by 0.03 eV (1.1%), where the percentages are of those energies' mean size. Vibrations are taken on a rigid slab, so by the reduced mass the stretch of a bond to one of its N, other than H's, can be a quarter or more too low. The film is taken to be this form of the crystal, though it may grow in another, or be amorphous.", "series": ["Thermal ALD on ε-TaN(10-11) with NH3, in which the metal's precursor changes", "Thermal ALD on ε-TaN(10-11) from TaF5, in which the co-reactant changes", "Thermal ALD from TaF5 and NH3, in which the film or its face changes"], "conditions": "TaF5 at 10 Pa for 2 s, then NH3 at 100 Pa for 10 s, each followed by 5 s in vacuum. Single TaF5 units are in equilibrium with larger molecules, which are taken to land as such units with no barrier.", "method": {"slab": "The slab was cut from the crystal at rev-vdW-DF2's lattice (a = 5.210, c = 2.913 Å), and is 9.2 Å thick, with its lowest 58% of atoms held and N outermost. In rev-vdW-DF2 it had the lowest surface energy of 12 endings with the film's own formula, of 4 low-index faces that aren't polar, each in its smallest cell.", "dft": "Plane-wave PAW DFT in our DFT code. Each adsorbed fragment and each step was calculated alone on a slab about 11 to 14 Å wide. Learned potentials proposed poses and paths, and rev-vdW-DF2 gave the structures and the adsorbates' harmonic vibrations. r²SCAN+rVV10, optB88-vdW and RPBE are single points on those. optB88-vdW is close kin to rev-vdW-DF2, so their agreement shows little. RPBE has no dispersion, and can leave a molecule unbound on those structures, which acts as a false barrier to its landing, so its kinetics means little for bulky precursors.", "network": "The steps were listed by rule: the loss of each ligand, the scissions of small fragments, chosen transfers of H and of ligands, and the ways to volatile products. A step outside that list may be faster. A metal complex or silane that any of our cycles doses is taken only in the pose in which it lands, even where a step makes it on the face. Some have a form that is lower by 0.2 to about 2 eV, so such a step can be far too slow. On a nitride the metal can also take one NH3, or a fragment of it, which may have fewer H as ligands leave. It keeps that while its other ligands leave in one assumed order. The metal and its N then join a nitride as at a kink, bare or with one adsorbed O, or in the further run with one halogen, and nitrides can grow in every run. No N bridges two adsorbed metal atoms, and the slab's own N can be bonded to, but leaves only by way of the solid. An amine or a hydrazine gives the metal N only by breaking on the face. For crowding, species with only N, H and the metal count as a co-reactant's, whichever reactant brought their N.", "rates": "Harmonic transition-state theory, on the adsorbates' own modes less a saddle's lowest, with those under 50 cm⁻¹ raised to that, and ideal gases with their full entropy. There's no tunnelling, and equivalent paths count once. Diffusion and a molecule's landing in its adsorbed state are assumed to have no barrier. An atom joins or leaves a solid, with no barrier, as a bare adatom. On a flat face a lone one usually lies well above the solid, so the last ligand may leave more easily at a real step or island. A metal atom can also do so with one of the face's O, as at a kink, and in a further run with one halogen. Either can give etching, which may or may not be real. Where DFT's layers of a compound film's own elements, or of Al or Zn, gather into islands, atoms also pass straight between those and the solids, which can speed etching as well as growth, though a step's values are a lone adatom's. Other atoms first have to leave theirs.", "simulation": "Our own mean-field rate equations, with 15 sites a nm² and nothing fitted to measurements, ran from the clean face for up to 100 cycles. Residues can go on building up for thousands, so even a growth that isn't marked as still changing may later fall, or stop. By-products never return, one with a metal, Si or B but no C or H leaves no faster than its vapour pressure in that functional allows (where it isn't also a reactant, and the calculated solids and 100 Pa of O2 can make it up; RPBE's is often many powers of ten above the others', and can give false etching), and the face keeps its structure. In a cycle, residues stay on top and block the face, and a solid that their chemical potentials favour is only noted. The precursor was also run by itself, on the steps that all its cycles on this face share, and once more with its metal's carbides, nitrides, oxides and phosphides free to grow and one atomic layer of the film within reach. Any carbon of its own can also become graphite, with no barrier, in a third such run, and in no other. In those three its own O, and its N except on a nitride, are crowded as its other fragments are. No other solid has a surface of its own, so the model can miss the growth of an oxide that ends a real window. The cycles ended sooner only where they repeated exactly, or were very slow to integrate. Any others are marked as still changing if their deposit varied by over 5% plus 0.005 atoms a nm² in the last 30, unless they swing. A swing's mean can depend on the time steps. The metal and each calculated compound of the film's two elements can grow, with no barrier to nucleation or to mixing, though a bare metal atom reaches a compound only through its pure solid, and one atomic layer of the earlier film can react in each cycle, or in the whole of a reactant's run by itself. Many windows rest on that depth. Bare foreign adatoms that are under 1e-20 a site name no solid, unless the face also holds islands of them, or bare carbon chains.", "crowding": "A fragment's binding weakens as in DFT's layers of it, or of one with the same two or more atoms other than H, and steeply beyond the densest, which a small cell can make too sharp for a large ligand. Any other, and NH3, is raised by the layer's spreading pressure times its van der Waals footprint, and if it's volatile by at most its binding. Any attraction in DFT's layers is left out, unless single atoms gather into islands. A gas with a calculated vapour pressure counts as volatile above 1e-4 Pa, a sharp switch that can itself start or stop the growth. Only this cycle's own layers lend their curves, so another cycle on this face may crowd the same fragment differently. A molecule that may lie on top of the layer takes almost no room, so one that evaporates slowly can pile up past a layer. A metal complex's saddle is raised as its reactants are, and any other by the mean of its two sides. There are no hydrogen bonds between unlike species, so NH3 and H2O are hindered too much. In 5678 of our rev-vdW-DF2 calculations of a fragment or a saddle in a layer of another, made after this rule was chosen, the mean rise was 0.52 eV, and 0.80 eV by this rule, whose mean error was 0.50 eV (77% of the rises' mean size). 40% of those layers were of O, CO, Cl or F, and 75% on pure metals. A full layer can jam, since a step's products need their whole size in it, which can give a false lack of growth. Growth can be very sensitive to those sizes: making one residue 7% smaller cut one cycle's a hundredfold, and giving fragments that differ only in H their own sizes, in place of one, moved some onsets by over 200 K, in several functionals alike. The model also assumes that H crowds only H, that bare metal atoms crowd only each other, that a co-reactant's own O, N, halogen, Si, B, Al or Zn species crowd only each other (but for O beside a halide or oxide precursor), and that all the rest crowd each other. In DFT's layers those groups do crowd each other. The assumption stands in for a real layer's defects and for reactions on top of it, so the groups' amounts can add up to more than a real face holds. One further run has a single group."}, "checks_against_measurements": ["This model missed our pass mark against published processes (70% of each outcome right, and temperatures within 50 K, better than guessing their median and 75% in order). So did an earlier version, whose cases guided its changes. It ran at its own doses, on flat faces, and is fitted to no case, but wasn't built blind to any. Growth counted, self-limited or not, at any temperature that the paper tried, unless one foreign solid stayed favoured. The figures are rev-vdW-DF2's. Its new cases are too few for a pass. Of 6 processes that grew the metal, it grew it in 3, but all of those are just old cases with one more dose. In 6 that grew an oxide or a nitride, it grew no metal, but nothing else either. For 7 precursors, its temperatures of decomposition were a mean 219 K from the published ones (42% of the absolute temperature; +162 K with its sign), or 120 K (23%; +40 K) if their carbon can become graphite, against 85 K for guessing their median. Many of the published ones are only upper bounds, and one is disputed. On the old cases, which are no test of the changes, it grew the metal in 19 of the 24 that did (RPBE in 4, and rev-vdW-DF2 in 2 if every adsorbate crowds every other), and wrongly in 3 of the 11 that didn't. It was off by 78 K (16%; +58 K) in 18 lowest reported temperatures of growth, against 47 K for guessing, and by 267 K (50%; +255 K) in 8 of decomposition, or 126 K (24%; +37 K) with graphite, against 86 K. Temperatures outside 50 to 650 °C count as those ends, and without graphite 9 of the 15 precursors didn't decompose below 650 °C. Most of the processes that grew the metal burn the ligands of Ru, Rh or Ir, and none confirms the model's growth from a chloride, or of a silicide or an aluminide.", "The model also missed our pass mark on published processes for Co, Cu, Ni, Pt, W and four nitrides, with no silicide or aluminide among them. They were listed beforehand, but the model was then changed after runs on closely related cycles, and a few weren't calculated. In rev-vdW-DF2 it grew the metal in 13 of 15 that did (7 if every adsorbate crowds every other, and 4 in RPBE), though two of those were only a Cu precursor's own decomposition. The count stayed at 13 until more of nitrogen's steps were added, which made it 14, but that came after these results had been seen, so the gain is no test. It grew the metal in just 2 of 12 more that had been set aside as poorer tests. It grew a conducting nitride in 2 of 10 that did, and only from 450 °C. Of 28 that gave an oxide, another nitride or nothing, it wrongly grew the conductor in 11 (4 with that crowding), and nothing in 14. With O₂ or O₃ as the only co-reactant, all 12 processes of Co, Cu, Ni and W really gave oxides, but it gave the metal in 7. It was off by a mean 122 K (23% of the absolute temperature; +89 K with its sign) in 11 lowest reported temperatures of growth, most of all on the nitrides, against 79 K for guessing their median. In 11 temperatures of decomposition, many only bounds and none on Cu or Ni, it was off by 264 K (51%; +264 K), or 135 K (26%; +84 K) with graphite, against 66 K. Those figures count as 650 °C the 2 that didn't grow below that, and the 7 that didn't decompose (1 with graphite).", "Against the tabulated enthalpies of 26 whole reactions of 12 precursors (halides, carbonyls and RuO₄), for each molecule of precursor, the mean absolute error was 1.57 eV (47% of the mean size) in rev-vdW-DF2, 1.59 (47%) in r²SCAN+rVV10, 1.94 (57%) in optB88-vdW and 1.76 (52%) in RPBE. Every one was too far uphill in every method, so the methods' spread doesn't show this error. VASP repeated three of them in all but RPBE, and was a further 0.05 to 0.36 eV uphill (2% to 13% of the error). In rev-vdW-DF2, 93 differences between them of over 0.3 eV (5.1 on average) were 15% off, and 95% had the right sign. So rev-vdW-DF2 missed our pass mark (0.5 eV and 15%). For 3 that burn two precursors' ligands, the mean absolute error was 5.53 eV (8.9% of the mean size) in rev-vdW-DF2, 4.46 (7.1%) in r²SCAN+rVV10, 5.67 (9.1%) in optB88-vdW and 4.88 (7.8%) in RPBE. So rev-vdW-DF2 missed our pass mark (the same).", "Against 15 barriers of small molecules on Ru, Rh, Ir and NiAl, derived from measurements (three are those of functionals that match molecular beams, one of them RPBE), the mean absolute error was 0.41 eV (46% of the mean size) in rev-vdW-DF2, 0.50 (55%) in r²SCAN+rVV10, 0.35 (39%) in optB88-vdW and 0.16 (18%) in RPBE. On average rev-vdW-DF2 put the 7 from the gas 0.56 eV (77%) too low, the 5 splittings on the surface 0.29 eV (31%) too low and the 3 recombinations 0.28 eV (22%) too high. In rev-vdW-DF2, 29 differences between them of over 0.2 eV (0.87 on average) were 58% off, and 86% had the right sign. So rev-vdW-DF2 missed our pass mark (0.2 eV and 25%, with differences under 50% off and 85% right in sign). RPBE met it. Trends between faces are barely tested. No measured case had a halogen, a precursor or a large ligand, or was on Mo or a silicide.", "Against 9 binding energies of H, O and small molecules on Ru, Rh and Ir, derived from measurements, the mean absolute error was 0.33 eV (29% of the mean size) in rev-vdW-DF2, 0.49 (43%) in r²SCAN+rVV10, 0.33 (29%) in optB88-vdW and 0.29 (25%) in RPBE. In rev-vdW-DF2, all of them were too strong. RPBE's error is mostly that of NH₃ and two alkanes, which it binds too weakly or not at all. In rev-vdW-DF2, 7 differences between them of over 0.2 eV (0.61 on average) were 25% off, and 100% had the right sign. So rev-vdW-DF2 missed our pass mark (0.2 eV and 25%, with differences under 50% off and 85% right in sign). Trends between faces are barely tested. No measured case had a halogen, a precursor or a large ligand, or was on Mo or a compound."], "this_network": {"fragments": 59, "steps": {"with a saddle": 111, "with no saddle on their lowest proposed path": 5, "with an estimated top": 14, "dropped, since a fragment of theirs falls apart by itself": 3}, "layers": 7}, "how_steps_are_given": "Each functional's list is the reaction energy and the barrier (electronic, in eV), and log10 of the rate constant per second at 200, 300 and 400 °C. All are for the bare face, and count from reactants that lie apart, so crowding changes them. A rate is the constant times each reactant's coverage, and a landing's is for one site at its dose's pressure. The bonds and the prefactor are rev-vdW-DF2's, and the prefactor goes with the electronic barrier at 300 °C. The lists of fastest steps rank only scissions, chosen transfers and desorption, and not additions or most other reverse steps, which may be faster.", "cycle": {"simulation": "rev-vdW-DF2's at 425 °C", "outcome": "self-limited growth; a dose converts or removes nearly all of the main solid within reach, so the amounts may depend on that assumed depth", "its last cycle's balance for each Ta atom, to two figures, without traces but with side reactions, which an endless supply of gas can make huge": "TaF5(g) + 31000 NH3(g) → 0.01 Ta4N5(s) + 0.048 Ta5N6(s) + 0.71 TaN(s) + 47000 H2(g) + 16000 N2(g) + 5 HF(g)", "doubt": "For its gases to leave at 425 °C, the model's crowding has to weaken their binding: HF's by at least 1.1 eV. On a real face they may stay, or react in another way.", "route": "One closed route along that cycle's net flows, for one unit of TaN. Others run beside it, so its net reaction needn't be the balance.", "net": {"reaction": "TaF5(g) + 5/3 NH3(g) → TaN(s) + 1/3 N2(g) + 5 HF(g)", "electronic energy, and free energy at 200, 300 and 400 °C with each gas at 1 bar, in eV": {"rev-vdW-DF2": [4.09, 2.39, 2.08, 1.76], "r²SCAN+rVV10": [4.43, 2.73, 2.42, 2.1], "optB88-vdW": [4.35, 2.65, 2.33, 2.01], "RPBE": [4.63, 2.93, 2.61, 2.29]}, "agreement": "The functionals agree on the sign at 300 °C, where they differ by up to 0.53 eV, or 22% of its mean size."}, "doses": [{"dose": "TaF5", "sum": "1/5 Ta5N6(s) + TaF5(g) + 4/5 N* → TaN(s) + TaNF3* + 2 F*", "steps": [{"step": "TaF5(g) → TaF5*", "rev-vdW-DF2": [-3.34, 0.0, 3.7, 3.6, 3.6], "r²SCAN+rVV10": [-3.92, 0.0, 3.5, 3.6, 3.6], "optB88-vdW": [-3.49, 0.0, 3.7, 3.6, 3.6], "RPBE": [-2.04, 0.0, 3.7, 3.6, 3.6]}, {"step": "TaF5* → TaF4* + F*", "note": "Its lowest proposed path had no saddle. Any further barrier is the height of a pose on that path over the lowest one.", "rev-vdW-DF2": [-1.03, 0.11, 12.4, 12.7, 12.9], "r²SCAN+rVV10": [-1.05, 0.14, 12.1, 12.4, 12.7], "optB88-vdW": [-1.05, 0.11, 12.4, 12.7, 12.9], "RPBE": [-1.01, 0.02, 13.0, 13.1, 13.1], "log10_prefactor": 13.6}, {"step": "Ta5N6(s) → 5 TaN(s) + N*", "times": "1/5", "reaction_energy_eV": {"rev-vdW-DF2": -0.7, "r²SCAN+rVV10": -0.81, "optB88-vdW": -0.7, "RPBE": -0.83}}, {"step": "TaF4* + N* → TaNF4*", "rev-vdW-DF2": [-0.46, 0.91, 3.2, 4.9, 6.1], "r²SCAN+rVV10": [-0.46, 1.04, 1.8, 3.8, 5.1], "optB88-vdW": [-0.4, 0.95, 2.8, 4.6, 5.8], "RPBE": [-0.5, 0.95, 2.8, 4.6, 5.8], "bonds_at_the_saddle": "Ta–N 3.24 Å", "log10_prefactor": 12.9}, {"step": "TaNF4* → TaNF3* + F*", "rev-vdW-DF2": [-1.05, 0.25, 10.2, 10.6, 11.0], "r²SCAN+rVV10": [-1.07, 0.26, 10.0, 10.5, 10.9], "optB88-vdW": [-1.05, 0.24, 10.2, 10.7, 11.0], "RPBE": [-0.93, 0.26, 10.1, 10.6, 10.9], "bonds_at_the_saddle": "Ta–F 3.02 Å", "log10_prefactor": 12.8}]}, {"dose": "NH3", "sum": "TaNF3* + 5/3 NH3(g) + 2 F* → 1/5 Ta5N6(s) + 1/3 N2(g) + 5 HF(g) + 4/5 N*", "steps": [{"step": "TaNF3* → TaNF2* + F*", "rev-vdW-DF2": [-0.57, 7.7, 8.6, 9.2], "r²SCAN+rVV10": [-0.49, 0.59, 6.5, 7.6, 8.4], "optB88-vdW": [-0.55, 0.46, 7.9, 8.8, 9.4], "RPBE": [-0.68, 0.21, 10.5, 10.9, 11.2], "bonds_at_the_saddle": "Ta–F 3.06 Å", "log10_prefactor": 12.8}, {"step": "TaNF2* → TaNF* + F*", "rev-vdW-DF2": [-0.1, 0.72, 5.4, 6.7, 7.6], "r²SCAN+rVV10": [-0.1, 0.68, 5.7, 7.0, 7.9], "optB88-vdW": [-0.12, 0.7, 5.5, 6.8, 7.7], "RPBE": [-0.29, 0.57, 6.9, 8.0, 8.7], "bonds_at_the_saddle": "Ta–F 3.03 Å", "log10_prefactor": 13.0}, {"step": "TaNF* → TaN* + F*", "rev-vdW-DF2": [0.31, 0.97, 2.3, 4.1, 5.3], "r²SCAN+rVV10": [0.33, 1.01, 1.8, 3.7, 5.0], "optB88-vdW": [0.21, 0.87, 3.3, 4.9, 6.1], "RPBE": [0.31, 1.01, 1.9, 3.7, 5.1], "bonds_at_the_saddle": "Ta–F 2.76 Å", "log10_prefactor": 12.6}, {"step": "NH3(g) → NH3*", "times": "5/3", "rev-vdW-DF2": [-1.69, 0.0, 5.3, 5.2, 5.2], "r²SCAN+rVV10": [-1.84, 0.0, 5.3, 5.2, 5.2], "optB88-vdW": [-1.72, 0.0, 5.3, 5.2, 5.2], "RPBE": [-1.22, 0.0, 5.3, 5.2, 5.2]}, {"step": "TaN* → TaN(s), as at a kink, with no saddle by assumption", "reaction_energy_eV": {"rev-vdW-DF2": -1.39, "r²SCAN+rVV10": -1.53, "optB88-vdW": -1.29, "RPBE": -1.14}}, {"step": "NH3* → NH2* + H*", "times": "5/3", "rev-vdW-DF2": [-1.23, 0.82, 5.1, 6.3, 7.1], "r²SCAN+rVV10": [-1.3, 0.83, 4.9, 6.1, 7.0], "optB88-vdW": [-1.26, 0.85, 4.7, 6.0, 6.9], "RPBE": [-1.04, 0.94, 3.7, 5.2, 6.2], "bonds_at_the_saddle": "N–H 1.40 Å", "log10_prefactor": 13.4}, {"step": "NH2* → NH* + H*", "times": "5/3", "rev-vdW-DF2": [-0.64, 1.0, 4.3, 5.8, 6.9], "r²SCAN+rVV10": [-0.66, 1.03, 3.9, 5.5, 6.7], "optB88-vdW": [-0.66, 1.06, 3.6, 5.3, 6.5], "RPBE": [-0.55, 1.1, 3.2, 4.9, 6.2], "bonds_at_the_saddle": "N–H 1.44 Å", "log10_prefactor": 14.6}, {"step": "NH* → H* + N*", "times": "4/3", "rev-vdW-DF2": [-0.04, 1.58, -2.6, 0.1, 2.0], "r²SCAN+rVV10": [-0.03, 1.64, -3.1, -0.3, 1.6], "optB88-vdW": [-0.07, 1.62, -3.0, -0.2, 1.8], "RPBE": [-0.02, 1.62, -2.9, -0.2, 1.8], "bonds_at_the_saddle": "N–H 1.46 Å", "log10_prefactor": 14.1}, {"step": "5 TaN(s) + N* → Ta5N6(s)", "times": "1/5", "reaction_energy_eV": {"rev-vdW-DF2": 0.7, "r²SCAN+rVV10": 0.81, "optB88-vdW": 0.7, "RPBE": 0.83}}, {"step": "NH* + N* → NHN*", "times": "1/3", "rev-vdW-DF2": [1.6, 2.4, -12.9, -8.4, -5.3], "r²SCAN+rVV10": [1.65, 2.56, -14.5, -9.8, -6.4], "optB88-vdW": [1.76, 2.51, -14.0, -9.4, -6.1], "RPBE": [1.81, 2.63, -15.3, -10.4, -7.0], "bonds_at_the_saddle": "N–N 2.00 Å", "log10_prefactor": 12.7}, {"step": "NHN* → N2* + H*", "times": "1/3", "rev-vdW-DF2": [-0.34, 1.31, 0.3, 2.6, 4.1], "r²SCAN+rVV10": [-0.34, 1.42, -0.8, 1.6, 3.3], "optB88-vdW": [-0.36, 1.37, -0.3, 2.0, 3.7], "RPBE": [-0.32, 1.31, 0.4, 2.6, 4.2], "bonds_at_the_saddle": "N–H 1.41 Å", "log10_prefactor": 14.1}, {"step": "N2* → N2(g)", "times": "1/3", "rev-vdW-DF2": [1.8, 1.8, -2.1, 1.2, 3.4], "r²SCAN+rVV10": [2.04, 2.04, -4.6, -0.9, 1.7], "optB88-vdW": [1.78, 1.78, -1.9, 1.3, 3.6], "RPBE": [0.93, 0.93, 7.2, 8.8, 10.0], "log10_prefactor": 17.0}, {"step": "F* + H* → HF(g)", "times": "5", "note": "No minimum was found for HF*, whose pieces stand for it.", "rev-vdW-DF2": [3.33, 3.33, -20.2, -13.9, -9.6], "r²SCAN+rVV10": [3.6, 3.6, -23.0, -16.3, -11.6], "optB88-vdW": [3.43, 3.43, -21.2, -14.8, -10.3], "RPBE": [2.96, 2.96, -16.2, -10.7, -6.8], "log10_prefactor": 15.4}]}]}, "competing_reactions": {"fastest_steps_of_each_reactant_and_ligand": {"TaF5*": [{"step": "TaF5* → TaF4* + F*", "values": "as above"}, {"step": "TaF5* → TaF5(g)", "rev-vdW-DF2": [3.34, 3.34, -16.6, -10.6, -6.4], "r²SCAN+rVV10": [3.92, 3.92, -22.8, -15.7, -10.8], "optB88-vdW": [3.49, 3.49, -18.2, -11.9, -7.5], "RPBE": [2.04, 2.04, -2.8, 0.8, 3.3], "log10_prefactor": 18.8}, {"step": "TaF5* + H* → TaF4* + F* + H*", "note": "Its top isn't a converged saddle, but is held where a learned potential's was. No minimum was found for HF*, whose pieces stand for it.", "rev-vdW-DF2": [-1.03, -17.4, -12.0, -8.2], "r²SCAN+rVV10": [-1.05, 3.07, -18.8, -13.1, -9.1], "optB88-vdW": [-1.05, 3.04, -18.4, -12.8, -8.9], "RPBE": [-1.01, 3.07, -18.8, -13.1, -9.1], "log10_prefactor": 13.9}], "NH3*": [{"step": "NH3* + N* → NH2* + NH*", "rev-vdW-DF2": [-1.19, 0.25, 10.9, 11.1, 11.2], "r²SCAN+rVV10": [-1.27, 0.26, 10.7, 11.0, 11.1], "optB88-vdW": [-1.19, 0.29, 10.4, 10.7, 10.9], "RPBE": [-1.02, 0.39, 9.4, 9.8, 10.2], "bonds_at_the_saddle": "N–H 1.34 Å, N–H 1.34 Å", "log10_prefactor": 13.2}, {"step": "NH3* + NH* → 2 NH2*", "rev-vdW-DF2": [-0.59, 0.72, 5.4, 6.5, 7.2], "r²SCAN+rVV10": [-0.64, 0.74, 5.2, 6.3, 7.1], "optB88-vdW": [-0.6, 0.77, 4.8, 6.0, 6.9], "RPBE": [-0.49, 0.88, 3.7, 5.1, 6.1], "bonds_at_the_saddle": "N–H 1.34 Å, H–N 1.35 Å", "log10_prefactor": 12.8}, {"step": "NH3* → NH2* + H*", "values": "as above"}, {"step": "NH3* → NH3(g)", "rev-vdW-DF2": [1.69, 1.69, -1.3, 1.6, 3.6], "r²SCAN+rVV10": [1.84, 1.84, -3.0, 0.2, 2.5], "optB88-vdW": [1.72, 1.72, -1.6, 1.3, 3.4], "RPBE": [1.22, 1.22, 3.7, 5.7, 7.1], "log10_prefactor": 16.4}]}, "the_precursor_alone": {"about": "One dose and purge of the precursor on the clean face at 400 °C, in rev-vdW-DF2's simulation.", "gases_given_off_less_taken_up_per_nm2": {"TaF5(g)": -1.3, "TaF4(g)": 0.0089}, "left_on_each_nm2": {"F*": 6.6}, "one_of_its_routes": "TaN(s) + TaF5(g) → Ta2N(s) + 5 F*", "steps": [{"step": "TaF5(g) → TaF5*", "values": "as above"}, {"step": "TaF5* → TaF4* + F*", "values": "as above"}, {"step": "TaNF4* → TaNF3* + F*", "values": "as above"}, {"step": "TaNF3* → TaNF2* + F*", "values": "as above"}, {"step": "TaNF2* → TaNF* + F*", "values": "as above"}, {"step": "TaNF* → TaN* + F*", "values": "as above"}, {"step": "TaN* → TaN(s), as at a kink, with no saddle by assumption", "values": "as above"}, {"step": "2 TaN(s) → Ta2N(s) + N*", "reaction_energy_eV": {"rev-vdW-DF2": 0.68, "r²SCAN+rVV10": 0.75, "optB88-vdW": 0.69, "RPBE": 0.36}}, {"step": "TaF4* + N* → TaNF4*", "values": "as above"}]}, "by_thermodynamics": {"about": "Each reactant's most favourable overall reaction by itself or with the film, whatever its rate, among the calculated solids and this network's gases, by rev-vdW-DF2's free energy at 300 °C.", "TaF5": "none", "NH3": {"reaction": "5 TaN(s) + NH3(g) → Ta5N6(s) + 3/2 H2(g)", "electronic energy, and free energy at 200, 300 and 400 °C with each gas at 1 bar, in eV": {"rev-vdW-DF2": [-0.01, -0.57, -0.62, -0.67], "r²SCAN+rVV10": [0.12, -0.44, -0.49, -0.54], "optB88-vdW": [-0.15, -0.71, -0.76, -0.81], "RPBE": [0.42, -0.15, -0.19, -0.25]}, "agreement": "The functionals agree on the sign at 300 °C, where they differ by up to 0.57 eV, or 111% of its mean size."}}, "decomposition_in_the_gas": {"method": "Single points in Gaussian bases in our DFT code, on PBE0-D3(BJ) structures, for the single steps that a search with the learned potential OrbMol-v2 found likeliest. Saddles have transition-state theory's rates, and bonds that break without one a ceiling, from rejoining at every collision. The rates are for 10 Pa of the vapour in 100 Pa of N2, and are forward ones alone, so less is lost where the products rejoin. Surfaces, chains and routes of several steps aren't counted, and can be far faster. Against 5 measured rates of silanes' and aluminium alkyls' eliminations at high pressure, the rates were off by a mean factor of 18.1 in ωB97M-V, 19.8 in PBE0-D3(BJ) and 86.0 in r²SCAN-D4. As free-energy barriers, in ωB97M-V, 8 differences between them of over 0.2 eV (0.68 on average) were 29% off, and 100% had the right sign. So ωB97M-V missed our pass mark (tenfold, with differences under 50% off and 85% right in sign). No transition metal's rate was checked, nor the slowing at low pressure. These rates aren't in the simulation.", "TaF5": {"fastest_at_400_°C": "TaF5 → TaF4 + F", "log10 of a ceiling on the calculated channels' forward rate per second at 200, 300 and 400 °C": {"ωB97M-V": [-45.5, -34.5, -26.7], "PBE0-D3(BJ)": [-44.6, -33.7, -26.1], "r²SCAN-D4": [-46.8, -35.5, -27.6], "ωB97M(2)": [-45.9, -34.7, -26.9], "CCSD(T)": [-46.9, -35.4, -27.5]}, "notes_on_the_results": {"doubts": ["The splitting of Ta2F10 or Ta3F15 isn't counted as decomposition. In ωB97M-V, 1.77% of the formula units in 10 Pa are single TaF5 at 100 °C, and 100% at 400 °C. The total lacks their reactions with each other, and the oligomers' own channels."]}}, "NH3": {"fastest_at_400_°C": "NH3 → NH2 + H", "log10 of a ceiling on the calculated channels' forward rate per second at 200, 300 and 400 °C": {"ωB97M-V": [-38.2, -29.6, -23.6], "PBE0-D3(BJ)": [-36.8, -28.6, -22.7], "r²SCAN-D4": [-36.3, -28.1, -22.3], "ωB97M(2)": [-38.4, -29.8, -23.8], "CCSD(T)": [-37.9, -29.4, -23.5]}}}}, "simulated_growth": {"about": "Simulated every 25 °C. Growth is the metal's atoms a nm² in the last cycle, and counts from 0.15. It's unlimited, as in chemical vapour deposition, if it's over 30 or if a dose of the precursor by itself still deposits over a quarter as much after 200 to 1,900 s of it, on the shared steps, which lack any traps or routes that this cycle's add. That deposit may then still be changing, by tenfold or more. What one reactant deposits otherwise is named at about that share, and etching is a net loss of the metal. Such rates assume an endless supply of gas. Self-limited growth needn't be saturated, since the cycle may clear the residues that stop a reactant by itself. A window is where growth is self-limited, the metal's share of the deposit is within 9 at.% of the film's, the precursor doesn't go on depositing with its residues, and no foreign solid is named. One is named only if it's favoured at the end of every dose (in unlimited growth, of the precursor's), among the elements and the incomplete set of compounds, nearly all binary, that were calculated. The face also has to hold over one atom a nm² of each of its foreign elements, even if only in whole ligands, so a solid may be favoured within a window too. Of several, the one that gains most for each of its atoms is named, though another may be more stable. All four functionals put every checked deposition from a halide, a carbonyl or RuO4 too far uphill, by about half of its enthalpy's mean size, so a lack of growth, or etching, may be false even where they agree.", "doubt": "On a nitride the model has only some of the states through which a real cycle may run, and the metal has to lose its halogens and organic ligands before it joins the film. That can decide the outcome, so a lack of growth may be false. Whether the film grows up to 400 °C in rev-vdW-DF2 is reversed if a metal atom can join or leave the film with one halogen, as at a kink. In rev-vdW-DF2 at 350 to 400 °C a dose converts or removes nearly all of the main solid in the one layer within reach, so with a deeper reach it might go on. Whether rev-vdW-DF2 has a window rests on which adsorbates are assumed to crowd each other.", "rev-vdW-DF2": {"outcomes": {"50 to 325 °C": "no growth of TaN", "350 to 400 °C": "no growth of TaN; a dose converts or removes nearly all of the main solid within reach, so the amounts may depend on that assumed depth", "425 to 625 °C": "self-limited growth; a dose converts or removes nearly all of the main solid within reach, so the amounts may depend on that assumed depth", "650 °C": "no growth of TaN; a dose converts or removes nearly all of the main solid within reach, so the amounts may depend on that assumed depth"}, "°C": [100, 150, 200, 250, 300, 350, 400], "Ta in a cycle": [0, 0, 0, 0, 0, 0.028, 0.15], "N in a cycle": [0, 0, 0, 0, 0, 0.034, 0.17], "Ta from the precursor alone": [0, 0, 0, 0, 0.017, 0.019, 0], "at_400_°C_where_the_cycles_give_no_growth": {"left_on_each_nm2": {"F*": 6.6, "N*": 3.6, "TaNF3*": 0.29, "H*": 0.065}, "most_limiting_step": "F* + H* → HF(g), in the dose and purge of NH3. Its barrier on the bare face is 3.33 eV. Made ten times faster both ways, it raises the growth a few cycles later from 0.15 to 0.29, the most of 16 tried that pile up no residue. Over the last 20 of 200 more cycles the mean growth is 0.29 with that haste, and 0.15 without."}}, "r²SCAN+rVV10": {"outcomes": {"50 to 425 °C": "no growth of TaN", "450 to 650 °C": "self-limited growth; a dose converts or removes nearly all of the main solid within reach, so the amounts may depend on that assumed depth"}, "°C": [100, 150, 200, 250, 300, 350, 400], "Ta in a cycle": [0, 0, 0, 0, 0, 0, 0.029], "N in a cycle": [0.019, 0, 0, 0, 0, 0, 0.044], "Ta from the precursor alone": [0, 0, 0, 0, 0, 0, 0.03], "at_400_°C_where_the_cycles_give_no_growth": {"left_on_each_nm2": {"N*": 3.6, "TaNF3*": 3.1, "H*": 0.79, "F*": 0.52}, "most_limiting_step": "F* + H* → HF(g), in the dose and purge of NH3. Its barrier on the bare face is 3.60 eV. Made ten times faster both ways, it raises the growth a few cycles later from 0.029 to 0.15, the most of 20 tried that pile up no residue. Over the last 20 of 200 more cycles the mean growth is 0.15 with that haste, and 0.029 without."}}, "optB88-vdW": {"outcomes": {"50 to 400 °C": "no growth of TaN", "425 to 450 °C": "no growth of TaN; a dose converts or removes nearly all of the main solid within reach, so the amounts may depend on that assumed depth", "475 to 625 °C": "self-limited growth; a dose converts or removes nearly all of the main solid within reach, so the amounts may depend on that assumed depth", "650 °C": "no growth of TaN; a dose converts or removes nearly all of the main solid within reach, so the amounts may depend on that assumed depth"}, "°C": [100, 150, 200, 250, 300, 350, 400], "Ta in a cycle": [0, 0, 0, 0, 0, 0.01, 0.092], "N in a cycle": [0.043, 0, 0, 0, 0, 0.016, 0.14], "Ta from the precursor alone": [0, 0, 0, 0, 0.018, 0.0099, 0], "still_changing_in_the_last_cycle": "350 °C", "at_400_°C_where_the_cycles_give_no_growth": {"left_on_each_nm2": {"F*": 5.4, "N*": 3.6, "TaNF3*": 0.99, "TaNF4*": 0.13}, "most_limiting_step": "F* + H* → HF(g), in the dose and purge of NH3. Its barrier on the bare face is 3.43 eV. Made ten times faster both ways, it raises the growth a few cycles later from 0.092 to 0.25, the most of 16 tried that pile up no residue. Over the last 20 of 200 more cycles the mean growth is 0.25 with that haste, and 0.092 without."}}, "RPBE": {"outcomes": {"50 to 450 °C": "no growth of TaN", "475 °C": "self-limited growth, off the film's composition", "500 °C": "no growth of TaN", "525 °C": "no growth of TaN; a dose converts or removes nearly all of the main solid within reach, so the amounts may depend on that assumed depth", "550 to 650 °C": "etching; a dose converts or removes nearly all of the main solid within reach, so the amounts may depend on that assumed depth"}, "°C": [100, 150, 200, 250, 300, 350, 400], "Ta in a cycle": [0, 0, 0, 0, 0.013, 0.036, 0.082], "N in a cycle": [0, 0.0081, 0, 0, 0.022, 0.06, 0.13], "Ta from the precursor alone": [0, 0, 0, 0.0095, -0.0074, -0.007, -0.019], "at_400_°C_where_the_cycles_give_no_growth": {"left_on_each_nm2": {"F*": 5.0, "N*": 3.6}, "most_limiting_step": "F* + H* → HF(g), in the dose and purge of NH3. Its barrier on the bare face is 2.96 eV. Made ten times faster both ways, it raises the growth a few cycles later from 0.082 to 0.18, the most of 17 tried that pile up no residue. Over the last 20 of 200 more cycles the mean growth is 0.18 with that haste, and 0.082 without."}}, "rev-vdW-DF2, if every adsorbate crowds every other": {"50 to 375 °C": "no growth of TaN", "400 to 650 °C": "self-limited growth; a dose converts or removes nearly all of the main solid within reach, so the amounts may depend on that assumed depth"}, "rev-vdW-DF2, if a metal atom can join or leave the film with one halogen, as at a kink": {"50 to 250 °C": "no growth of TaN", "275 to 300 °C": "self-limited growth, off the film's composition", "325 to 625 °C": "self-limited growth; a dose converts or removes nearly all of the main solid within reach, so the amounts may depend on that assumed depth", "650 °C": "no growth of TaN; a dose converts or removes nearly all of the main solid within reach, so the amounts may depend on that assumed depth"}}, "one_simulated_cycle": {"about": "Cycle 14 of rev-vdW-DF2's simulation at 425 °C, on each nm². Only the largest amounts are given.", "doses": [{"dose": "TaF5", "gases_given_off_less_taken_up": {"TaF5(g)": -0.17, "N2(g)": 0.055, "HF(g)": 0.014}, "left_after_its_purge": {"F*": 7.1, "N*": 3.6, "TaNF3*": 0.17}, "change_in_solids": {"TaN(s)": 1.2, "Ta5N6(s)": -0.21, "Ta4N5(s)": -0.035}}, {"dose": "NH3", "gases_given_off_less_taken_up": {"H2(g)": 7800, "NH3(g)": -5200, "N2(g)": 2600, "HF(g)": 0.82}, "left_after_its_purge": {"F*": 6.8, "N*": 3.6}, "change_in_solids": {"TaN(s)": -1.1, "Ta5N6(s)": 0.22, "Ta4N5(s)": 0.036}}]}, "simulated_window_up_to_400_°C": {"rev-vdW-DF2": "none", "r²SCAN+rVV10": "none", "optB88-vdW": "none", "RPBE": "none", "agreement": "No functional has one.", "rev-vdW-DF2, if every adsorbate crowds every other": "400 °C", "rev-vdW-DF2, if a metal atom can join or leave the film with one halogen, as at a kink": "325 to 400 °C"}}